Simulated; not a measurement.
{"formula": "SrMgAl2Ge2", "space_group": "P-3m1", "property": "electric field gradients and quadrupole couplings", "method": {"name": "r²SCAN", "program": "dft", "known_error": "In our tests on 74 crystals, 83 quadrupole couplings of various elements lay typically 10% from the measured ones, and within 25% four times in five, though small ones can be far off."}, "notes": ["The gradients are for atoms at rest. Vzz is the tensor's principal value of largest size. A coupling is the size of eQVzz/h, for the isotope's tabulated quadrupole moment Q (Stone, IAEA, INDC(NDS)-0833, 2021)."], "caution": "Some of these results are doubtful; see the notes after them.", "values": {"sites": {"Sr": {"Vzz_1e21_V_per_m2": -0.89, "asymmetry": 0.0, "isotope": "87Sr", "quadrupole_coupling_size_MHz": 6.55, "highest_NQR_line_MHz": 1.09}, "Mg": {"Vzz_1e21_V_per_m2": 0.58, "asymmetry": 0.0, "isotope": "25Mg", "quadrupole_coupling_size_MHz": 2.77, "highest_NQR_line_MHz": 0.831}, "Al": {"Vzz_1e21_V_per_m2": 0.23, "asymmetry": 0.0, "Vzz_axis": "along c (towards a neighbouring Ge)", "isotope": "27Al", "quadrupole_coupling_size_MHz": 0.81, "highest_NQR_line_MHz": 0.243}, "Ge": {"Vzz_1e21_V_per_m2": -6.95, "asymmetry": 0.0, "isotope": "73Ge", "quadrupole_coupling_size_MHz": 32.9, "highest_NQR_line_MHz": 5.49}}}, "structure": {"cell": {"a": 4.6, "c": 7.072}, "sites": [["Sr", "1a", 0, 0, 0], ["Mg", "1b", 0, 0, 0.5], ["Al", "2d", "1/3", "2/3", 0.3445], ["Ge", "2d", "1/3", "2/3", 0.7175]], "relaxed_in": "r²SCAN", "starting_structure": "a calculated one from the Alexandria database"}, "ground_state": {"method": "r²SCAN", "program": "dft", "energy_above_hull_meV_per_atom": 142, "magnetic_order": "none"}, "notes_on_the_results": {"notes": ["By Löwdin's projections, Al's p orbital along the axis of Vzz holds 0.65 electrons, and the two across it 0.73 each on average. These counts move charge from anions to cations, so they compare only between sites with like neighbours, and to about 0.03 electron. In our tests an imbalance of under 0.2 electron followed the gradient poorly.", "At Sr, Mg and Ge, a coarser mesh of k-points may change the gradient by up to a quarter, or by 0.04 × 10²¹ V/m² where it is small."]}, "run_times": {"this_property": ["r²SCAN single point with electric field gradients (6 atoms, 3,600 k-points): 16 s on 16 vCPUs (Intel Xeon).", "r²SCAN single point with electric field gradients (6 atoms, 1,728 k-points): 15 s on 4 vCPUs (Intel Xeon).", "r²SCAN single point (6 atoms, 847 k-points): 13 s on 4 vCPUs (Intel Xeon).", "Together these used 6.1 vCPU-minutes."]}}